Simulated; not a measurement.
{"formula": "BiPO4", "space_group": "P2_1/m", "property": "point defect", "of": {"defect": "Mg on Bi's site"}, "method": {"name": "r²SCAN supercell at one k-point, searched from several starting structures in PBEsol, corrected for its size, and set against HSE06's band edges", "program": "VASP 6.6.1, with our DFT code for the band edges and the permittivity, and pydefect 0.10.1 for the correction", "known_error": "Twenty-four acceptors' levels were 0.26 eV from measured ones on average, and mostly too deep, and localised holes were up to 0.8 eV too deep; formation energies were 0.5 eV off for Schottky and Frenkel pairs, nearly all in halides, and a like calculation of neutral oxygen vacancies was 0.8 eV off."}, "notes": ["Charges from +1 to −1 were calculated, in a supercell of 48 atoms whose images lie 9.5 Å apart. There, at one mean-value k-point, away from Γ, VASP relaxed eight defect structures with PBEsol, and then, with r²SCAN, the best at each charge that the defect held. A relaxation stops, often at its first step in the second functional, once it is predicted to gain under 4 meV more in the first or 8 meV in the second, and that gain is counted. One that runs out of steps may have up to 50 meV left. The size correction (after Kumagai and Oba) uses a static permittivity of 9 to 33 by axis.", "Only the nearest neighbours are listed, so longer bonds may be left out. In such a compound of Bi, HSE06's gap may be too wide as well as too narrow, and the levels' depths err with it. The edges' error also passes into the formation energies of charged states, and of those with a shallow or localised carrier.", "The remaining notes are on the crystal's structure and ground state.", "With spin–orbit coupling a gap in r²SCAN is usually too narrow, so it needn't be nearer the real one than the gap without."], "caution": "Some of these results are doubtful; see the notes after them.", "values": {"host_band_gap_eV": 5.29, "stable_charges": [0, -1], "further_charges_may_be_stable": true, "transition_levels": [{"charges": "0/-1", "above_valence_band_eV": 1.22, "below_conduction_band_eV": 4.07, "kind": "hole localised at the defect"}], "formation_energy_with_fermi_level_at_valence_band_top_eV": {"0": 2.26, "-1": 3.48}, "formation_energy_with_fermi_level_in_mid_gap_eV": 0.83, "growth_for_these_energies": {"favours_the_defect": "most", "chemical_potentials_from_elements_at_0_K_eV": {"Mg": -6.23, "Bi": -2.98}, "in_equilibrium_with": ["O₂ gas at 1000 K and 1 bar", "solid Mg₂P₂O₇ from the Materials Project"]}, "unpaired_electrons": {"0": 1, "-1": 0}, "capture_of_a_carrier": {"charge_before": 0, "captures": "electron", "zero_phonon_line_eV": 4.07, "relaxation_energy_eV": 1.21, "mean_phonon_energy_meV": 77, "huang_rhys_factor": 15.7, "classical_barrier_to_nonradiative_capture_eV": 1.7, "emission_peak_if_radiative_eV": 2.87, "emission_width_at_300_K_eV": 0.76}}, "structure": {"cell": {"a": 4.729, "b": 7.105, "c": 4.883, "beta": 96.7}, "sites": [["Bi", "2e", 0.1627, 0.25, 0.1398], ["P", "2e", 0.6933, 0.25, 0.6259], ["O", "2e", 0.3675, 0.25, 0.605], ["O", "2e", 0.7639, 0.25, 0.324], ["O", "4f", 0.1741, 0.5801, 0.2094]], "relaxed_in": "r²SCAN", "starting_structure": "a calculated one from the Materials Project"}, "ground_state": {"method": "r²SCAN", "program": "our DFT code", "energy_above_hull_meV_per_atom": 0, "magnetic_order": "none"}, "notes_on_the_results": {"notes": ["Aligned by the mean electrostatic potential, HSE06's valence-band top lies 0.56 eV below r²SCAN's, and its conduction-band bottom 0.22 eV above r²SCAN's, whose gap is 4.51 eV with the supercell's settings. These values leave out spin–orbit coupling, which narrows the ground state's gap by 0.65 eV. Unless it is said below, a deep level stays put while those edges move, so its depth changes by that edge's shift.", "At the level (0/−1) the hole is localised on a single O (one with 1 Mg and 1 P neighbours). Its energy is taken from the orbital that it empties, in the distorted cell with that orbital filled, since r²SCAN would spread it out, and moves with the valence-band top from r²SCAN to HSE06. It isn't known whether the defect can turn positive, since no starting structure put a second hole into the first one's distortion.", "At a charge of −1, it has 6 O at 1.95 to 2.54 Å, where Bi had 6 O at 2.18 to 2.50 Å, and lies 0.4 Å off the site. At a charge of 0 the defect has the localised hole. 69% of its orbital is on one O, with 21% in all on two more O nearby. The first O's bond to P, of 1.52 Å, lengthens by 0.08 Å, and its bond to Mg, of 2.09 Å, lengthens by 0.17 Å.", "At a charge of 0 the defect can capture an electron from the conduction-band bottom, which frees 4.07 eV. The atoms then move, by 3.4 amu^½ Å in mass-weighted distance, and give 1.21 eV to phonons, so the emission peaks at 2.87 eV. Of that relaxation, 0.41 eV is the correction for the cell's size, mostly for the ions' polarisation beyond it. The motion and its forces are only those within the cell. By the forces that set off that motion, the phonons' mean energy is 77 meV, and so the Huang–Rhys factor is 16. That makes the band 0.72 eV wide at half its height in the cold, and 0.76 eV at 300 K. The two states' parabolas cross 1.7 eV up, which is the classical barrier to capture without light. Any error in HSE06's gap passes into these energies. Stiff modes rule the phonons' mean energy, so the Huang–Rhys factor is a lower bound. The electron is taken from its band's edge, though by this method it first traps itself in this crystal, by 0.85 eV, which would lower the zero-phonon line by as much. In our tests in GaN, this method's emission peaks were 0.15 to 0.9 eV too low.", "By this method a hole also traps itself in the perfect crystal, by 0.55 eV, so no more than the rest of its depth binds it to the defect.", "O₂ is taken as no richer than at 1000 K and 1 bar, and all else is at 0 K. With the Fermi level less than 1.81 eV below the conduction-band bottom its energy is below zero, so it would form until it had pushed the Fermi level back.", "The remaining notes are on the crystal's structure and ground state.", "The crystal's relaxation moved far from the starting structure.", "Without spin–orbit coupling, a wide gap in r²SCAN of an oxide of Bi is typically within about 10% of the measured edge of absorption."]}, "run_times": {"this_property": ["Our DFT code, r²SCAN single point (12 atoms, 60 k-points): 10 s on 4 vCPUs (Intel Xeon).", "Our DFT code, HSE06 single point with band energies (12 atoms, 45 k-points, bands at 8 k-points): 61 s on 16 vCPUs (AMD EPYC).", "Our DFT code, r²SCAN single point with band energies (12 atoms, 108 k-points, bands at 4 k-points): 9 s on 4 vCPUs (AMD EPYC).", "Our DFT code, r²SCAN DFPT Γ-point phonons, permittivity and Born charges with their ground state (12 atoms, 60 k-points, further k-points of its own for the field's response): 26 s on 16 vCPUs (AMD EPYC).", "pydefect, finite-size charge corrections, 16 runs: 2 to 3 s each on 4 vCPUs (AMD EPYC), summing to 33 s.", "Its runs, timed or not, include those on the perfect crystal, and any on an element, but not those behind its hull of competing phases."]}}